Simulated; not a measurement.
{"formula": "LiTa3O8", "space_group": "P2_1/c", "property": "phonon spectrum", "method": {"name": "harmonic phonons by finite displacements in r²SCAN", "program": "The DFT code for the forces and phonopy 4.13 for the interpolation, with our own scripts for the force constants and sums", "known_error": "In our tests of r²SCAN on insulators without moments, the highest optical frequency at Γ, without any longitudinal shift, was typically 1.3% from the measured one (91 crystals) and the entropy at 298 K 1.2% (62), with nine in ten within about 6 and 4%, but one soft polar mode was 30% too low."}, "notes": ["The force constants are from frozen waves at 12 distinct wavevectors, on a superlattice that is at least 14 Å across.", "The LO–TO splitting is from Born charges and ε∞ found by perturbation theory with r²SCAN.", "The optical frequencies at Γ are without the shift of the longitudinal modes.", "The sums over the modes are given whether or not the crystal survives to each temperature, and leave out anharmonicity and thermal expansion.", "An instability between the calculated wavevectors could be missed, as could a weak one to a uniform strain.", "The Debye temperature is that of a Debye spectrum with the same mean frequency, and can lie far from the usual one, which rests on the sound waves.", "The dispersion's lines are in the reciprocal axes of the conventional cell, and run from Γ up to the wave that doubles the primitive cell. A point with * is interpolated, which is least sure for the lowest branches, and can make a real mode imaginary. At ζ = 0 the longitudinal modes have their shift for that direction. Only the lowest and the highest modes are listed, and … stands for the rest.", "Wavevectors q are in the reciprocal axes of the conventional cell.", "The values leave out spin–orbit coupling.", "The remaining notes are on the crystal's structure and ground state.", "In a wide-gap oxide of Ti, V, Nb, Ta, Mo or W, the gap in r²SCAN is typically 0 to 15% below the measured edge of absorption, by our tests."], "values": {"has_imaginary_modes": false, "highest_frequency_cm-1": 928, "optical_frequencies_at_gamma_cm-1": [49, 50, 58, 70, 72, 72, 91, 104, 104, 107, 108, 118, 118, 122, 129, 137, 139, 146, 148, 155, 156, 166, 166, 168, 168, 170, 178, 178, 179, 187, 190, 192, 198, 199, 205, 210, 213, 214, 220, 222, 227, 236, 236, 240, 243, 248, 248, 260, 260, 260, 261, 264, 272, 273, 274, 279, 280, 283, 288, 303, 308, 308, 313, 314, 317, 318, 320, 330, 333, 339, 342, 344, 349, 356, 365, 368, 369, 376, 384, 387, 398, 400, 401, 407, 414, 419, 421, 422, 422, 424, 426, 436, 437, 439, 448, 452, 455, 464, 466, 466, 472, 492, 493, 508, 510, 520, 536, 541, 545, 551, 555, 572, 578, 581, 601, 604, 617, 624, 624, 631, 639, 641, 643, 652, 653, 662, 671, 681, 694, 702, 818, 826, 828, 837, 846, 853, 863, 897, 901, 920, 925], "highest_longitudinal_frequency_at_gamma_cm-1": 927, "frequencies_at_zone_boundary_cm-1": {"q = (0, 0, 1/2)": [30, 30, 32, 32, 53, 53, 71, 71, 78, 78, 98, 98, 111, 111, 120, 120, 128, 128, 141, 141, 145, 145, 158, 158, 165, 165, 168, 168, 172, 172, 181, 181, 187, 187, 195, 195, 202, 202, 212, 212, 220, 220, 226, 226, 237, 237, 248, 248, 253, 253, 255, 255, 265, 265, 268, 268, 276, 276, 281, 281, 290, 290, 305, 305, 313, 313, 316, 316, 324, 324, 334, 334, 344, 344, 349, 349, 362, 362, 374, 374, 377, 377, 395, 395, 402, 402, 413, 413, 414, 414, 422, 422, 429, 429, 441, 441, 442, 442, 459, 459, 466, 466, 470, 470, 490, 490, 515, 515, 531, 531, 545, 545, 549, 549, 581, 581, 602, 602, 617, 617, 624, 624, 638, 638, 645, 645, 662, 662, 672, 672, 699, 699, 820, 820, 827, 827, 846, 846, 863, 863, 899, 899, 923, 923], "q = (1/2, 0, 0)": [48, 61, 62, 64, 66, 68, 72, 78, 94, 94, 100, 105, 109, 114, 116, 117, 118, 137, 137, 140, 142, 147, 150, 154, 159, 162, 167, 169, 173, 176, 178, 179, 188, 188, 189, 194, 204, 208, 209, 218, 223, 225, 230, 235, 241, 243, 243, 247, 251, 252, 256, 257, 258, 266, 268, 270, 272, 281, 282, 282, 284, 284, 300, 304, 312, 313, 314, 317, 321, 328, 337, 337, 338, 345, 350, 360, 361, 362, 370, 373, 384, 387, 390, 397, 398, 398, 399, 407, 415, 418, 427, 427, 432, 434, 434, 442, 447, 452, 454, 455, 462, 465, 484, 489, 494, 498, 508, 522, 527, 533, 543, 544, 560, 564, 576, 578, 591, 601, 614, 625, 629, 635, 636, 638, 648, 659, 660, 670, 677, 678, 678, 683, 803, 808, 826, 832, 848, 854, 858, 866, 902, 907, 928, 928], "q = (1/2, 0, 1/2)": [53, 53, 62, 62, 64, 64, 83, 83, 90, 90, 102, 102, 112, 112, 113, 113, 132, 132, 139, 139, 144, 144, 151, 151, 158, 158, 170, 170, 175, 175, 179, 179, 188, 188, 196, 196, 205, 205, 214, 214, 220, 220, 239, 239, 240, 240, 243, 243, 249, 249, 255, 255, 261, 261, 269, 269, 275, 275, 281, 281, 289, 289, 303, 303, 313, 313, 315, 315, 328, 328, 332, 332, 342, 342, 355, 355, 361, 361, 376, 376, 382, 382, 389, 389, 398, 398, 402, 402, 422, 422, 424, 424, 435, 435, 440, 440, 442, 442, 457, 457, 468, 468, 484, 484, 491, 491, 512, 512, 532, 532, 544, 544, 560, 560, 586, 586, 593, 593, 621, 621, 629, 629, 643, 643, 648, 648, 666, 666, 677, 677, 681, 681, 806, 806, 829, 829, 849, 849, 864, 864, 905, 905, 928, 928], "q = (1/2, 1/2, 0)": [64, 64, 66, 66, 82, 82, 85, 85, 92, 92, 109, 109, 110, 110, 125, 125, 134, 134, 141, 141, 145, 145, 146, 146, 162, 162, 168, 168, 174, 174, 178, 178, 187, 187, 190, 190, 217, 217, 227, 227, 227, 227, 238, 238, 241, 241, 248, 248, 256, 256, 262, 262, 267, 267, 271, 271, 274, 274, 276, 276, 295, 295, 304, 304, 306, 306, 319, 319, 321, 321, 343, 343, 347, 347, 353, 353, 358, 358, 369, 369, 384, 384, 392, 392, 399, 399, 403, 403, 413, 413, 421, 421, 431, 431, 433, 433, 445, 445, 452, 452, 463, 463, 465, 465, 495, 495, 503, 503, 509, 509, 520, 520, 575, 575, 578, 578, 594, 594, 606, 606, 619, 619, 623, 623, 648, 648, 653, 653, 696, 696, 698, 698, 812, 812, 834, 834, 845, 845, 847, 847, 907, 907, 912, 912], "q = (1/2, 1/2, 1/2)": [65, 65, 66, 66, 83, 83, 84, 84, 95, 95, 102, 102, 118, 118, 122, 122, 132, 132, 140, 140, 145, 145, 146, 146, 164, 164, 168, 168, 173, 173, 179, 179, 187, 187, 191, 191, 218, 218, 224, 224, 226, 226, 238, 238, 246, 246, 246, 246, 259, 259, 259, 259, 266, 266, 268, 268, 276, 276, 277, 277, 298, 298, 301, 301, 311, 311, 318, 318, 330, 330, 331, 331, 344, 344, 355, 355, 363, 363, 367, 367, 385, 385, 390, 390, 400, 400, 404, 404, 413, 413, 419, 419, 433, 433, 434, 434, 445, 445, 446, 446, 464, 464, 468, 468, 495, 495, 503, 503, 508, 508, 518, 518, 576, 576, 579, 579, 594, 594, 601, 601, 621, 621, 624, 624, 646, 646, 655, 655, 696, 696, 697, 697, 812, 812, 834, 834, 845, 845, 847, 847, 907, 907, 912, 912], "q = (0, 1/2, 0)": [68, 68, 73, 73, 82, 82, 86, 86, 93, 93, 94, 94, 106, 106, 118, 118, 120, 120, 139, 139, 143, 143, 143, 143, 161, 161, 171, 171, 179, 179, 182, 182, 188, 188, 194, 194, 215, 215, 219, 219, 222, 222, 232, 232, 247, 247, 247, 247, 256, 256, 262, 262, 267, 267, 272, 272, 278, 278, 283, 283, 294, 294, 302, 302, 314, 314, 321, 321, 328, 328, 340, 340, 348, 348, 349, 349, 362, 362, 371, 371, 381, 381, 387, 387, 402, 402, 411, 411, 415, 415, 420, 420, 427, 427, 438, 438, 447, 447, 456, 456, 468, 468, 476, 476, 488, 488, 490, 490, 504, 504, 515, 515, 571, 571, 573, 573, 596, 596, 605, 605, 620, 620, 633, 633, 645, 645, 658, 658, 682, 682, 692, 692, 815, 815, 837, 837, 846, 846, 850, 850, 902, 902, 909, 909], "q = (0, 1/2, 1/2)": [70, 70, 70, 70, 82, 82, 85, 85, 93, 93, 95, 95, 107, 107, 113, 113, 127, 127, 137, 137, 142, 142, 145, 145, 163, 163, 168, 168, 177, 177, 185, 185, 188, 188, 193, 193, 215, 215, 221, 221, 222, 222, 230, 230, 250, 250, 251, 251, 253, 253, 257, 257, 263, 263, 271, 271, 282, 282, 284, 284, 296, 296, 300, 300, 316, 316, 318, 318, 333, 333, 336, 336, 348, 348, 351, 351, 365, 365, 369, 369, 380, 380, 385, 385, 402, 402, 408, 408, 420, 420, 423, 423, 425, 425, 438, 438, 450, 450, 452, 452, 464, 464, 479, 479, 486, 486, 491, 491, 506, 506, 516, 516, 570, 570, 574, 574, 595, 595, 601, 601, 627, 627, 631, 631, 644, 644, 658, 658, 684, 684, 691, 691, 816, 816, 837, 837, 846, 846, 850, 850, 902, 902, 909, 909]}, "dispersion_cm-1": {"(ζ, 0, 0)": {"ζ = 0": [0, 0, 0, 49, 50, 58, 70, 72, 72, 91, 104, 105, 107, 108, 118, 118, 122, "…", 868, 897, 901, 925, 927], "ζ = 1/4*": [30, 36, 54, 58, 61, 64, 70, 70, 81, 91, 98, 98, 112, 115, 117, "…", 867, 900, 904, 926, 928], "ζ = 1/2": [48, 61, 62, 65, 66, 68, 72, 78, 94, 94, 100, 105, 109, 114, 116, "…", 858, 866, 902, 907, 928, 928]}, "(0, ζ, 0)": {"ζ = 0": [0, 0, 0, 49, 50, 58, 70, 71, 72, 91, 104, 104, 107, 108, 118, 118, 122, "…", 863, 900, 901, 920, 925], "ζ = 1/4": [47, 50, 60, 63, 67, 71, 71, 79, 82, 91, 99, 99, 107, 118, 118, "…", 857, 897, 903, 914, 919], "ζ = 1/2": [67, 67, 73, 73, 82, 82, 86, 86, 93, 93, 94, 94, 106, 106, 118, 118, 120, 120, 139, 139, 143, 143, 143, 143, 161, 161, 171, 171, 179, 179, "…", 837, 837, 846, 846, 850, 850, 902, 902, 909, 909]}, "(0, 0, ζ)": {"ζ = 0": [0, 0, 0, 49, 50, 58, 70, 72, 76, 91, 104, 105, 107, 108, 118, 118, 122, "…", 863, 897, 901, 921, 925], "ζ = 1/4*": [15, 17, 27, 42, 45, 61, 71, 72, 77, 84, 100, 100, 108, 112, 119, 119, "…", 863, 898, 901, 922, 924], "ζ = 1/2": [30, 30, 32, 32, 53, 53, 71, 71, 78, 78, 98, 98, 111, 111, 120, 120, 128, 128, 141, 141, 145, 145, 158, 158, 165, 165, 168, 168, 172, 172, "…", 827, 827, 846, 846, 863, 863, 899, 899, 923, 923]}}, "density_of_states": {"bin_width_cm-1": 50, "percent_of_modes": [1, 7, 9, 9, 8, 11, 8, 8, 9, 6, 4, 4, 6, 4, 0, 0, 4, 2, 3]}, "mean_frequency_cm-1": 378, "mean_frequency_by_element_cm-1": {"Li": 274, "Ta": 177, "O": 467}, "debye_temperature_of_the_mean_frequency_K": 726, "widest_gap_cm-1": 98, "branch_groups": [{"branches": 132, "range_cm-1": [0, 702], "kinetic_energy_percent": {"O": 64, "Ta": 27}}, {"branches": 8, "range_cm-1": [800, 868], "kinetic_energy_percent": {"O": 97}}, {"branches": 4, "range_cm-1": [897, 928], "kinetic_energy_percent": {"O": 97}}], "zero_point_energy_meV_per_atom": 70.4, "vibrational_free_energy_meV_per_atom": {"50 K": 70, "100 K": 69, "200 K": 60, "298 K": 44, "600 K": -39, "1000 K": -205}, "vibrational_entropy_J_per_K_mol_atoms": {"50 K": 1.3, "100 K": 4.6, "200 K": 12.1, "298 K": 18.8, "600 K": 33.5, "1000 K": 45.6}, "isochoric_heat_capacity_J_per_K_mol_atoms": {"50 K": 2.7, "100 K": 7.4, "200 K": 14.6, "298 K": 18.6, "600 K": 22.9, "1000 K": 24.1}, "isochoric_specific_heat_at_298_K_J_per_g_K": 0.329, "mean_on_site_force_constant_N_per_m": {"Li": 33, "Ta": 531, "O": 245}, "rms_displacement_along_one_axis_at_298_K_Å": {"Li": 0.142, "Ta": 0.062, "O": 0.077}, "rms_displacement_along_one_axis_at_0_K_Å": {"Li": 0.098, "Ta": 0.028, "O": 0.054}, "rms_displacement_by_axis_at_298_K_Å": {"Li": {"a": 0.154, "b": 0.12, "c": 0.142}, "Ta": {"a": 0.062, "b": 0.062, "c": 0.062}, "O": {"a": 0.078, "b": 0.075, "c": 0.078}}}, "structure": {"cell": {"a": 7.463, "b": 5.045, "c": 15.269, "beta": 107.26}, "sites": [["Li", "4e", 0.237, 0.2438, 0.0786], ["Ta", "4e", 0.0105, 0.7405, 0.1627], ["Ta", "4e", 0.2517, 0.7431, 0.4225], ["Ta", "4e", 0.498, 0.7387, 0.1666], ["O", "4e", 0.0005, 0.0634, 0.0983], ["O", "4e", 0.0854, 0.5882, 0.7844], ["O", "4e", 0.1477, 0.0652, 0.4513], ["O", "4e", 0.2345, 0.6003, 0.1545], ["O", "4e", 0.2769, 0.085, 0.8455], ["O", "4e", 0.3544, 0.6059, 0.5392], ["O", "4e", 0.4182, 0.0669, 0.2182], ["O", "4e", 0.4605, 0.5785, 0.8985]], "relaxed_in": "r²SCAN", "starting_structure": "a calculated one from the Materials Cloud three-dimensional crystals database, as copied in the data set Massive Atomic Diversity"}, "ground_state": {"method": "r²SCAN", "program": "dft", "energy_above_hull_meV_per_atom": 0, "magnetic_order": "none"}, "notes_on_the_results": {"notes": ["The zone's boundary is listed only where a wave doubles the cell. The softest mode there has 82% of its kinetic energy on Ta and 17% on O, and moves the atoms mostly along a."]}, "run_times": {"this_property": ["r²SCAN single point, 328 runs: from 16 s (48 atoms, 32 k-points) to 80 s (96 atoms, 16 k-points) on 16 vCPUs (AMD EPYC), summing to 4.4 h.", "r²SCAN single point, 145 runs (192 atoms): from 61 s (2×2×2 k-mesh) to 2.0 min (8 k-points) on 16 vCPUs (AMD EPYC), summing to 3.9 h.", "r²SCAN DFPT permittivity and Born charges with their ground state (48 atoms, 18 k-points, further k-points of its own for the field's response): 46 s on 16 vCPUs (AMD EPYC).", "phonopy, phonon spectrum and thermal properties from given force constants (48 atoms): 22 s on 4 vCPUs (AMD EPYC).", "phonopy, phonon density of states from given force constants (48 atoms): 9 s on 4 vCPUs (AMD EPYC).", "phonopy, phonon dispersion from given force constants (48 atoms): 4 s on 4 vCPUs (AMD EPYC).", "Together these used 132 vCPU-hours."]}}